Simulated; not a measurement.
{"formula": "LaAl2", "space_group": "Fd-3m", "property": "the elastic constants, and the bulk, shear and Young's moduli, in a hybrid", "method": {"name": "small strains in a hybrid, starting from the crystal as relaxed in HSEsol", "program": "dft", "run_in": "HSEsol", "as_run": ["The DFT code strained the relaxed crystal in HSEsol. Its stresses are corrected for a coarse k-mesh by runs of r²SCAN. r²SCAN has next to no gap there, so that correction is rough."], "in_general": "The crystal is strained slightly along each independent direction, in the hybrid that relaxed it and its own magnetic order. Each cell's atoms are relaxed on a coarse k-mesh, and r²SCAN's change of stress on a fine one corrects for that, except in a magnetic or correlated insulator, or where a strain nearly closes r²SCAN's gap. The moduli are Hill's means at 0 K. The DFT code relaxes the crystal and each strained cell's atoms, and gives the stresses. Our own scripts combine them and fit the constants.", "caveats": ["Those differ slightly, which adds to the error of any difference between the runs, and can by itself fail a check."]}, "caution": "Some of these results are doubtful; see the notes after them.", "values": {"bulk_modulus_in_GPa": 74, "shear_modulus_in_GPa": 51, "Young's_modulus_in_GPa": 124}, "structure": {"origin_choice": 2, "cell": {"a": 8.078}, "sites": [["La", "8a", 0.125, 0.125, 0.125], ["Al", "16d", 0.5, 0.5, 0.5]], "relaxed_in": "HSEsol", "starting_structure": "a calculated one from the Materials Project"}, "notes_on_the_results": {"notes": ["The DFT code strained the relaxed crystal in HSEsol. Its stresses are corrected for a coarse k-mesh by runs of r²SCAN. r²SCAN has next to no gap there, so that correction is rough.", "Elastic constants in GPa (atoms relaxed under strains of about 2%): C₁₁ = 157, C₁₂ = 32.8, C₄₄ = 44.3.", "A polycrystal, by Hill's mean: bulk modulus 74.2 GPa, shear modulus 50.7 GPa, Young's modulus 124 GPa, Poisson's ratio 0.22.", "With 216 k-points on the coarse mesh in place of 125, the bulk and shear moduli are 74.3 and 51.5 GPa, and single strains' stiffnesses move by up to 4%.", "Held at the hybrid's lattice and not its own, and with its atoms relaxed, r²SCAN gives a bulk modulus of 75.8 GPa and a shear modulus of 50.4 GPa."], "on_the_method": {"caveats": ["With 216 k-points on the coarse mesh in place of 125, the bulk and shear moduli are 74.3 and 51.5 GPa, and single strains' stiffnesses move by up to 4%."]}}, "run_times": {"this_calculation": ["r²SCAN relaxation in a fixed cell for the elastic constants, 3 runs (6 atoms, 12×12×12 k-mesh): from 2 s (1 step) to 28 s (3 steps) on 16 vCPUs, summing to 58 s.", "HSEsol relaxation in a fixed cell for the elastic constants, 2 runs (6 atoms, 5×5×5 k-mesh): 1.9 min (3 steps) and 2.2 min (4 steps) on 16 vCPUs (Intel Xeon).", "r²SCAN single point for the elastic constants, 4 runs (6 atoms): from 4 s (5×5×5 k-mesh) to 5 s (6×6×6 k-mesh) on 4 vCPUs (Intel Xeon), summing to 18 s.", "r²SCAN single point for the elastic constants, 2 runs (6 atoms, 12×12×12 k-mesh): 11 to 13 s each on 16 vCPUs.", "HSEsol single point for the elastic constants, 2 runs (6 atoms, 6×6×6 k-mesh): 36 to 46 s each on 16 vCPUs (AMD EPYC).", "Together these used 1.8 vCPU-hours."]}}